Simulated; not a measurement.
{"formula": "Sr2MnCu3Ge4", "space_group": "P-4m2", "property": "altermagnetism and spin splitting", "method": {"name": "r²SCAN", "program": "dft", "known_error": "Its classing of a given order agreed with a second analysis for all 137 antiferromagnets in our tests, so it is as sure as the calculated order and structure."}, "notes": ["These values belong to the calculated collinear order, which may well not be the real one, and another order would have others.", "The remaining notes are on the crystal's structure and ground state.", "r²SCAN can give a metal moments that are too large, or that the real one lacks, and can choose the wrong order."], "structure": {"cell": {"a": 4.261, "c": 10.403}, "sites": [["Sr", "2g", 0, 0.5, 0.2528], ["Mn", "1a", 0, 0, 0], ["Cu", "1b", 0.5, 0.5, 0], ["Cu", "2g", 0, 0.5, 0.6275], ["Ge", "1c", 0.5, 0.5, 0.5], ["Ge", "1d", 0, 0, 0.5], ["Ge", "2g", 0, 0.5, 0.8696]], "relaxed_in": "r²SCAN", "starting_structure": "a calculated one from the Alexandria database"}, "values": {"is_altermagnet": false, "largest_spin_moment_within_a_sphere_μB": 3.68}, "ground_state": {"method": "r²SCAN", "program": "dft", "energy_above_hull_meV_per_atom": 39, "magnetic_order": "antiferromagnetic"}, "notes_on_the_results": {"notes": ["In the calculated order, spins are parallel out to 9.53 Å, and opposed in all of the Mn–Mn pairs at 10.40 Å and in all at 11.24 Å. The real crystal's pattern can be another.", "It isn't an altermagnet, since a translation takes one spin's atoms to the other's, which makes the two spins' bands the same at every k-point. None of the orders that were searched is one."]}}